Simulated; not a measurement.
{"formula": "In3GaN4", "space_group": "Cm", "property": "lattice thermal conductivity", "of": {"temperature_K": 600}, "method": {"name": "the phonons' Boltzmann equation with three-phonon, four-phonon and isotope scattering, and wave-like tunnelling between branches, on forces from r²SCAN", "program": "The DFT code, phono3py 4.13 and FourPhonon 1.3, with our own scripts for the force constants", "known_error": "In our test of r²SCAN near 300 K on 44 crystals that are bonded in three dimensions, it lay typically 13% above single crystals' measured values and 50% above polycrystals', and one in ten was off by a factor of 2."}, "notes": ["The conductivity is the ordered model's. Scattering by disorder is left out, so the disordered alloy's may be several times lower, above all where it mixes unlike masses.", "The conductivity is a mean over directions, for the perfect lattice as it is at 0 K, whether or not that survives to this temperature.", "The force constants were fitted to the forces in 178 randomly displaced supercells, with Born charges found by perturbation theory with r²SCAN.", "The strongest bonds set the cubic forces' share, which says little of a loosely held atom.", "The carriers' medians are weighted by the heat that each mode carries, and that of the free path needn't be the product of the other two. These medians follow whichever modes still carry the heat, so more scattering can raise them.", "Branches are counted from the lowest at each wavevector.", "The phonons' mesh has 1,350 wavevectors, and a listed mode's share of the heat is that of all its equivalent wavevectors together. The modes nearest Γ also stand for the longer waves that the mesh misses, so their shares, and those of the lowest frequencies, depend on the mesh.", "Tunnelling between branches is in the conductivity, and is left out of the shares of the heat and of the medians. Tunnelling isn't calculated again for any figure in grains, with one isotope or without four-phonon scattering.", "The grains' walls are taken to scatter every phonon.", "Wavevectors q are in the reciprocal axes of the conventional cell."], "caution": "The crystal's structure or ground state is in some doubt; see the notes after the results.", "values": {"conductivity_W_per_m_K": 24, "conductivity_by_axis_W_per_m_K": {"a": 22, "b": 26, "c": 24}, "principal_conductivities_W_per_m_K": [22, 24, 26], "isotopically_pure_conductivity_W_per_m_K": 24, "conductivity_in_100_nm_grains_W_per_m_K": 12, "lattice_thermal_diffusivity_mm2_per_s": 9.0, "isochoric_heat_capacity_MJ_per_m3_K": 2.65, "heat_carriers": {"median_free_path_nm": 93, "median_speed_km_per_s": 2.7, "median_lifetime_ps": 32, "percent_of_heat_capacity_that_carries_half_the_heat": 1.5}, "frequency_below_which_heat_is_carried_cm-1": {"50%": 74, "90%": 157}, "percent_of_heat_by_frequency_cm-1": {"0 to 20": 3, "20 to 40": 16, "40 to 60": 20, "60 to 80": 17, "80 to 100": 13, "100 to 120": 9, "120 to 140": 7, "140 to 160": 7, "160 to 180": 4, "over 180": 5}, "percent_of_heat_by_branch": {"1": 22, "2": 24, "3": 23, "4": 5, "5": 4, "6": 5, "7 to 24": 17}, "modes_that_carry_the_most_heat": [{"branch": 3, "at": "q = (0, 0, 1/9)", "equivalent_wavevectors": 2, "frequency_cm-1": 42, "speed_km_per_s": 5.9, "lifetime_ps": 130, "percent_of_heat": 1.9}, {"branch": 3, "at": "q = (1/5, 1/15, 0)", "equivalent_wavevectors": 4, "frequency_cm-1": 51, "speed_km_per_s": 5.7, "lifetime_ps": 77, "percent_of_heat": 1.8}, {"branch": 3, "at": "q = (1/5, 0, −1/9)", "equivalent_wavevectors": 2, "frequency_cm-1": 40, "speed_km_per_s": 5.8, "lifetime_ps": 120, "percent_of_heat": 1.7}, {"branch": 3, "at": "q = (1/5, 1/15, −1/9)", "equivalent_wavevectors": 4, "frequency_cm-1": 55, "speed_km_per_s": 5.7, "lifetime_ps": 73, "percent_of_heat": 1.7}, {"branch": 3, "at": "q = (1/5, 0, 0)", "equivalent_wavevectors": 2, "frequency_cm-1": 38, "speed_km_per_s": 6.3, "lifetime_ps": 110, "percent_of_heat": 1.7}, {"branch": 3, "at": "q = (0, 1/15, 0)", "equivalent_wavevectors": 2, "frequency_cm-1": 38, "speed_km_per_s": 5.8, "lifetime_ps": 110, "percent_of_heat": 1.6}, {"branch": 3, "at": "q = (0, 1/15, 1/9)", "equivalent_wavevectors": 4, "frequency_cm-1": 56, "speed_km_per_s": 5.7, "lifetime_ps": 58, "percent_of_heat": 1.4}, {"branch": 1, "at": "q = (0, 1/15, 0)", "equivalent_wavevectors": 2, "frequency_cm-1": 19, "speed_km_per_s": 3.0, "lifetime_ps": 260, "percent_of_heat": 1.0}], "heat_capacity_weighted_anharmonic_linewidth_percent_of_frequency": 0.83, "cubic_forces_at_classical_thermal_displacements_percent_of_harmonic": 24, "four_phonon_percent_of_heat_carrying_phonons_scattering": 13, "tunnelling_percent_of_conductivity": 1}, "structure": {"cell": {"a": 12.681, "b": 3.449, "c": 5.992, "beta": 117.93}, "sites": [["In", "2a", 0, 0, 0], ["In", "2a", 0.2441, 0, 0.9068], ["In", "2a", 0.4888, 0, 0.4893], ["Ga", "2a", 0.7457, 0, 0.4176], ["N", "2a", 0.1947, 0, 0.2137], ["N", "2a", 0.4337, 0, 0.0975], ["N", "2a", 0.6827, 0, 0.6624], ["N", "2a", 0.9213, 0, 0.5933]], "relaxed_in": "r²SCAN", "starting_structure": "an ordered model of a disordered alloy, made by putting other elements into a structure from the Materials Project or the Crystallography Open Database and relaxing it with the learned potential PET-OMat"}, "ground_state": {"method": "r²SCAN", "program": "dft", "energy_above_hull_meV_per_atom": 47, "magnetic_order": "none"}, "notes_on_the_results": {"notes": ["The direction of the lowest principal value lies 11° from the normal to b and c.", "The conductivity would be 17% higher without four-phonon scattering, and 2% lower in the relaxation-time approximation.", "Our own correction for the longest sound waves, which phono3py's mesh samples poorly, gives 10% of the conductivity.", "A separate calculation of its harmonic spectrum, by frozen waves, found no imaginary mode at its own wavevectors.", "The remaining notes are on the crystal's structure and ground state.", "Another structure of this formula, one from the Materials Project in space group P6_3mc, lies 26 meV per atom below the crystal.", "In r²SCAN, a gap as narrow as this crystal's is often half the real one, or less."]}, "run_times": {"this_property": ["Drawing of randomly displaced supercells: 2 s on 4 vCPUs (Intel Xeon).", "r²SCAN single point, 182 runs: from 6 s (24 atoms, 63 k-points) to 28 s (40 atoms, 72 k-points) on 16 vCPUs (AMD EPYC), summing to 39 min.", "r²SCAN DFPT permittivity and Born charges with their ground state (8 atoms, 384 k-points, 384-point k-mesh for the density and further k-points of its own for the field's response): 45 s on 16 vCPUs (AMD EPYC).", "phono3py and FourPhonon, phonon Boltzmann transport with three-phonon scattering and randomly sampled four-phonon processes, after a fit of force constants to given forces (8 atoms, 1,350 three-phonon q-points): 5.7 min on 16 vCPUs (Intel Xeon).", "Together these used 12 vCPU-hours."]}}